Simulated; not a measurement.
{"formula": "ZrRuSn", "space_group": "P4/nmm", "property": "Bader charges", "method": {"name": "r²SCAN, with Bader's analysis of the density", "program": "our DFT code", "known_error": "In our tests on over 100 crystals, our DFT code's and VASP's mean charges of an element differed by 0.01 e in the median, and by about 0.3 e at most, in perchlorates, where our DFT code's match a calculation with all the electrons."}, "notes": ["A Bader charge is not an oxidation state: in a salt it's usually smaller, and in an alloy it also counts how the atoms share the space.", "Our own script averages the atoms' charges, and gives any maximum of the density on a bond between two like atoms of a non-metal or metalloid to those atoms.", "Electrons between the atoms, as in an electride, count as an atom's unless the density has a maximum there.", "The values leave out spin–orbit coupling."], "values": {"mean_charges_e": {"Zr": 1.52, "Ru": -1.06, "Sn": -0.46}, "mean_basin_volumes_Å3": {"Zr": 15.7, "Ru": 19.1, "Sn": 26.4}}, "structure": {"origin_choice": 2, "cell": {"a": 4.32, "c": 6.564}, "sites": [["Zr", "2c", 0.25, 0.25, 0.2667], ["Ru", "2a", 0.75, 0.25, 0], ["Sn", "2c", 0.25, 0.25, 0.7399]], "relaxed_in": "r²SCAN", "starting_structure": "a calculated one from the Alexandria database"}, "ground_state": {"method": "r²SCAN", "program": "our DFT code", "energy_above_hull_meV_per_atom": 80, "magnetic_order": "none"}, "run_times": {"this_property": ["Our DFT code, r²SCAN single point with Bader charges (6 atoms, 720 k-points): 27 s on 4 vCPUs (Intel Xeon)."]}}